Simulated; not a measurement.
{"formula": "AgGaTe2", "space_group": "I-42d", "property": "the optical frequencies, with the atoms that move in each", "method": {"name": "lattice dynamics at Γ, starting from the crystal as relaxed in rev-vdW-DF2", "program": "VASP 6.6.1", "run_in": "rev-vdW-DF2", "as_run": ["VASP calculated the vibrations at Γ from displacements in rev-vdW-DF2, for the relaxed crystal."], "in_general": "The harmonic frequencies at the zone centre of the primitive cell are calculated in the ground state's own method and magnetic order, for a metal or an insulator. They leave out the longitudinal shift, anharmonicity and the rest of the zone, so they can't show that a crystal is stable. Against 15 or more crystals' measurements, r²SCAN's and HSE06's highest frequency was typically 2 or 3% off, more if soft. Our DFT code gives the force constants, or VASP the forces on displaced atoms, from which our own scripts take them. The scripts impose the crystal's symmetry and the acoustic sum rule, and find the modes."}, "notes": ["VASP calculated the vibrations at Γ from displacements in rev-vdW-DF2, for the relaxed crystal."], "structure": {"cell": {"a": 6.37, "c": 12.196}, "sites": [["Ag", "4a", 0, 0, 0], ["Ga", "4b", 0, 0, 0.5], ["Te", "8d", 0.2648, 0.25, 0.125]], "relaxed_in": "rev-vdW-DF2", "starting_structure": "a measured one from the Crystallography Open Database"}, "values": {"lowest_optical_vibration_at_Γ_in_cm⁻¹": 26, "highest_vibration_at_Γ_without_the_longitudinal_shift_in_cm⁻¹": 194}, "notes_on_the_results": {"notes": ["Optical vibrations at Γ in cm⁻¹, each with the element that has the largest share of its kinetic energy: 26 (×2, 52% Ag), 49 (39% Ag), 55 (60% Ag), 60 (×2, 51% Te), 113 (×2, 64% Ag), 121 (100% Te), 122 (100% Te), 126 (46% Te), 132 (100% Te), 133 (61% Te), 136 (×2, 58% Te), 186 (×2, 60% Ga), 187 (56% Ga), 193 (75% Ga), 194 (×2, 75% Ga). In a polar crystal these are the transverse frequencies.", "Each element's frequency in cm⁻¹, if one of its atoms moved in every primitive cell, all in step, with the other atoms held, as a root mean square over sites and directions: Ag 91, Ga 161 and Te 119. The root mean square of all the frequencies at Γ, with the three acoustic ones as zero, is 125 cm⁻¹."]}, "run_times": {"this_calculation": ["VASP, rev-vdW-DF2 forces in one displaced cell for Γ phonons, 19 runs (8 atoms): from 1.9 min (147 k-points) to 17 min (600 k-points) on 16 vCPUs, summing to 1.9 h."]}}